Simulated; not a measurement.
{"formula": "Sn2P2S6", "space_group": "C2/m", "property": "band gap", "method": {"name": "HSE06, without phonons or spin–orbit coupling, but for the values that name the coupling", "program": "dft", "known_error": "In our tests on 150 semiconductors to which it gave 1 to 4 eV, HSE06 missed the measured gap by 0.3 eV on average, and was up to about 1 eV too narrow in ionic ones."}, "notes": ["HSE06's band edges were sought on its k-mesh, at points where the ground state's bands lie at or near their edges, and where its own levels pointed to a narrower gap. So a place that symmetry doesn't fix is usually taken from those bands, and is only rough.", "The change that spin–orbit coupling makes to the gap is from HSE06 made self-consistent with it.", "Coordinates of k are in the reciprocal axes of the conventional cell."], "caution": "The crystal's structure or ground state is in some doubt; see the notes after the results.", "structure": {"cell": {"a": 6.133, "b": 12.763, "c": 6.839, "beta": 107.93}, "sites": [["Sn", "4g", 0, 0.158, 0], ["P", "4i", 0.4454, 0, 0.828], ["S", "4i", 0.2468, 0, 0.2398], ["S", "8j", 0.225, 0.3663, 0.2707]], "relaxed_in": "r²SCAN+rVV10", "starting_structure": "a calculated one from the Alexandria database"}, "values": {"band_gap_eV": 1.63, "gap_type": "indirect", "valence_top_at": "zone-boundary point k = (0, 1, 0)", "conduction_bottom_at": "near k = (0.26, 1, −0.02)", "least_direct_gap_eV": 1.83, "least_direct_gap_at": "near k = (0.14, 1, −0.01)", "band_gap_with_spin_orbit_eV": 1.62, "least_direct_gap_with_spin_orbit_eV": 1.81}, "ground_state": {"method": "r²SCAN+rVV10", "program": "dft", "energy_above_hull_meV_per_atom": 76, "band_gap_eV": 1.21, "band_gap_with_spin_orbit_eV": 1.19, "magnetic_order": "none"}, "notes_on_the_results": {"notes": ["At their nearest, the two edges' k-points lie 0.27 Å⁻¹ apart.", "The remaining notes are on the crystal's structure and ground state.", "The crystal lies 76 meV per atom above another structure of this formula, a measured one (COD 7222638) in space group Pc."]}, "run_times": {"this_property": ["HSE06 single point with band energies, 2 runs (10 atoms): 12 s (20 k-points, bands at 2 k-points) and 16 s (80 k-points, bands at 7 k-points) on 16 vCPUs (AMD EPYC).", "HSE06+SOC single point with band energies (10 atoms, 20 k-points, bands at 2 k-points): 46 s on 16 vCPUs (AMD EPYC).", "Together these used 20 vCPU-minutes."]}}